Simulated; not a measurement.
{"formula": "CoSi", "space_group": "P2_13", "property": "the elastic constants, and the bulk, shear and Young's moduli", "method": {"name": "small strains, starting from the crystal as relaxed in MS2", "program": "VASP 6.6.1", "run_in": "MS2", "as_run": ["VASP strained the relaxed crystal, in MS2."], "in_general": "The cell is strained slightly along each independent direction, its atoms are relaxed, and the elastic constants are read from the stresses, in the ground state's own method and magnetic order. The moduli are Hill's means for a dense polycrystal at 0 K. They say how a perfect crystal gives at first, and nothing of when it yields or breaks. Our DFT code, VASP or ABINIT gives the forces and stresses, and our own scripts fit the constants to them. Outside our DFT code they also relax the atoms, and they correct VASP's stress for its cutoff."}, "notes": ["VASP strained the relaxed crystal, in MS2."], "structure": {"cell": {"a": 4.382}, "sites": [["Co", "4a", 0.1039, 0.1039, 0.1039], ["Si", "4a", 0.4064, 0.4064, 0.4064]], "relaxed_in": "MS2", "starting_structure": "a measured one from the Crystallography Open Database"}, "values": {"bulk_modulus_in_GPa": 245, "shear_modulus_in_GPa": 125, "Young's_modulus_in_GPa": 321}, "notes_on_the_results": {"notes": ["Elastic constants in GPa (atoms relaxed under strains of about 2%): C₁₁ = 413, C₁₂ = 161, C₄₄ = 125.", "A polycrystal, by Hill's mean: bulk modulus 245 GPa, shear modulus 125 GPa, Young's modulus 321 GPa, Poisson's ratio 0.28."]}, "run_times": {"this_calculation": ["The learned potential PET-OMat, finite-difference Hessian to precondition DFT's relaxation, 2 runs (8 atoms): 14 s each on 4 vCPUs (AMD EPYC).", "VASP, MS2 relaxation in a fixed cell for the elastic constants, 2 runs (8 atoms, 16×16×16 k-mesh, 3 steps): 42 to 46 min each on 32 vCPUs (AMD EPYC).", "Together these used 47 vCPU-hours."]}}